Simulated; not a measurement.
{"formula": "NaIO4", "space_group": "I4_1/a", "property": "infrared spectrum", "method": {"name": "r²SCAN, from the harmonic vibrations at Γ and the Born charges", "program": "dft", "known_error": "In our tests of r²SCAN on 200 measured infrared and Raman lines of 41 crystals, half of the frequencies were within 1.6% and nine in ten within 7%, soft ones worst, but no intensity was compared with a measurement."}, "notes": ["By symmetry, the optical modes are 3Ag + 5Bg + 5Eg, seen in Raman spectra alone; 4Au + 4Eu, seen in infrared spectra alone; and 3Bu, seen in neither.", "Only a few kinds of bond are examined in naming a mode's motion, so it may also stretch others.", "The lines are at their harmonic, transverse frequencies. Stability away from Γ wasn't calculated. Intensities are areas, averaged over directions and for a mole of the formula as it's written. A relative one has the largest as 100, and is null where symmetry forbids the line. Brackets give the direction of the field that is absorbed. Only the main shares of the kinetic energy are given.", "The values leave out spin–orbit coupling.", "The remaining notes are on the crystal's structure and ground state.", "The gap in r²SCAN is typically 20 to 30% too narrow, by our tests."], "structure": {"origin_choice": 2, "cell": {"a": 5.32, "c": 11.828}, "sites": [["Na", "4a", 0, 0.25, 0.125], ["I", "4b", 0, 0.25, 0.625], ["O", "16f", 0.1519, 0.0138, 0.7066]], "relaxed_in": "r²SCAN", "starting_structure": "a measured one from the Crystallography Open Database"}, "values": {"infrared_active_lines": 8, "strongest_line_cm-1": 836, "its_intensity_km_per_mol": 576, "total_intensity_km_per_mol": 1793, "highest_polar_longitudinal_frequency_cm-1": 873, "lines": [{"frequency_cm-1": 97, "symmetry": "Bg", "relative_intensity": null, "raman_active": true, "kinetic_energy": "I 69%, O 17%", "motion": "shifts IO₄ groups"}, {"frequency_cm-1": 112, "symmetry": "Eg", "relative_intensity": null, "raman_active": true, "kinetic_energy": "I 65%, O 20%, Na 16%", "motion": "shifts IO₄ groups"}, {"frequency_cm-1": 121, "symmetry": "Au (∥ c)", "relative_intensity": 7, "raman_active": false, "kinetic_energy": "Na 88%"}, {"frequency_cm-1": 125, "symmetry": "Eu (⊥ c)", "relative_intensity": 25, "raman_active": false, "kinetic_energy": "O 83%, Na 17%", "motion": "turns IO₄ groups"}, {"frequency_cm-1": 144, "symmetry": "Bg", "relative_intensity": null, "raman_active": true, "kinetic_energy": "Na 84%"}, {"frequency_cm-1": 152, "symmetry": "Eg", "relative_intensity": null, "raman_active": true, "kinetic_energy": "Na 84%"}, {"frequency_cm-1": 157, "symmetry": "Eu (⊥ c)", "relative_intensity": 17, "raman_active": false, "kinetic_energy": "Na 72%, O 21%"}, {"frequency_cm-1": 170, "symmetry": "Ag", "relative_intensity": null, "raman_active": true, "kinetic_energy": "O 100%", "motion": "turns IO₄ groups"}, {"frequency_cm-1": 197, "symmetry": "Bu", "relative_intensity": null, "raman_active": false, "kinetic_energy": "O 100%", "motion": "turns IO₄ groups"}, {"frequency_cm-1": 223, "symmetry": "Eg", "relative_intensity": null, "raman_active": true, "kinetic_energy": "O 98%", "motion": "turns IO₄ groups"}, {"frequency_cm-1": 224, "symmetry": "Au (∥ c)", "relative_intensity": 45, "raman_active": false, "kinetic_energy": "O 85%", "motion": "bends IO₄ groups"}, {"frequency_cm-1": 289, "symmetry": "Ag", "relative_intensity": null, "raman_active": true, "kinetic_energy": "O 100%", "motion": "bends IO₄ groups"}, {"frequency_cm-1": 299, "symmetry": "Bg", "relative_intensity": null, "raman_active": true, "kinetic_energy": "O 98%", "motion": "bends IO₄ groups"}, {"frequency_cm-1": 304, "symmetry": "Eu (⊥ c)", "relative_intensity": 44, "raman_active": false, "kinetic_energy": "O 82%, I 17%", "motion": "bends IO₄ groups"}, {"frequency_cm-1": 336, "symmetry": "Bu", "relative_intensity": null, "raman_active": false, "kinetic_energy": "O 100%", "motion": "bends IO₄ groups"}, {"frequency_cm-1": 351, "symmetry": "Eg", "relative_intensity": null, "raman_active": true, "kinetic_energy": "O 92%", "motion": "bends IO₄ groups"}, {"frequency_cm-1": 353, "symmetry": "Au (∥ c)", "relative_intensity": 9, "raman_active": false, "kinetic_energy": "O 96%", "motion": "bends IO₄ groups"}, {"frequency_cm-1": 373, "symmetry": "Bg", "relative_intensity": null, "raman_active": true, "kinetic_energy": "O 94%", "motion": "bends IO₄ groups"}, {"frequency_cm-1": 794, "symmetry": "Ag", "relative_intensity": null, "raman_active": true, "kinetic_energy": "O 100%", "motion": "stretches I–O symmetrically"}, {"frequency_cm-1": 803, "symmetry": "Bu", "relative_intensity": null, "raman_active": false, "kinetic_energy": "O 100%", "motion": "stretches I–O symmetrically"}, {"frequency_cm-1": 820, "symmetry": "Au (∥ c)", "relative_intensity": 64, "raman_active": false, "kinetic_energy": "O 88%", "motion": "stretches I–O antisymmetrically"}, {"frequency_cm-1": 831, "symmetry": "Eg", "relative_intensity": null, "raman_active": true, "kinetic_energy": "O 84%, I 16%", "motion": "stretches I–O antisymmetrically"}, {"frequency_cm-1": 836, "symmetry": "Eu (⊥ c)", "relative_intensity": 100, "raman_active": false, "kinetic_energy": "O 84%, I 16%", "motion": "stretches I–O antisymmetrically"}, {"frequency_cm-1": 849, "symmetry": "Bg", "relative_intensity": null, "raman_active": true, "kinetic_energy": "O 84%, I 16%", "motion": "stretches I–O antisymmetrically"}]}, "ground_state": {"method": "r²SCAN", "program": "dft", "energy_above_hull_meV_per_atom": 111, "magnetic_order": "none"}, "notes_on_the_results": {"notes": ["The Born charges, as means over directions and each element's atoms, are 1.29 for Na, 3.77 for I and −1.26 for O. A line's dipole needn't follow from the mean Born charges, since their principal values run from −1.72 to −0.98 for O."]}, "run_times": {"this_property": ["r²SCAN DFPT Γ-point phonons, permittivity and Born charges with their ground state (12 atoms, 5×5×5 k-mesh, further k-points of its own for the field's response): 39 s on 16 vCPUs (Intel Xeon)."]}}